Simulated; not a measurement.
{"formula": "La3Zn3SbSi2O14", "space_group": "P321", "property": "dielectric response", "method": {"name": "r²SCAN perturbation theory, at 0 K", "program": "dft", "known_error": "In our tests against measurements, in r²SCAN, electronic permittivities of main-group and closed-shell compounds were typically 4% too high (65 crystals)."}, "notes": ["The indices and the reflectance, at normal incidence, hold well below the gap and above the vibrations, and the polarisability is by Clausius and Mossotti's relation. A single permittivity is a mean over directions, and the single index and the reflectance follow from the mean electronic permittivity. The principal indices are listed lowest first, and the birefringence is their spread.", "Tensors have x along a and y in the plane of a and b, and a Born tensor is that of the atom at its site's listed position, with a row for each direction of the field. An element's sites are numbered in the structure's order.", "The listed frequencies are harmonic, at Γ and transverse, with each degenerate set given once, and a negative one is imaginary. Stability away from Γ wasn't calculated.", "The values leave out spin–orbit coupling.", "The remaining notes are on the crystal's structure and ground state.", "The gap in r²SCAN is typically 20 to 30% too narrow, by our tests."], "caution": "Some of these results are doubtful; see the notes after them.", "values": {"static_permittivity": null, "electronic_permittivity": 3.58, "ionic_permittivity": null, "refractive_index": 1.89, "principal_refractive_indices": [1.887, 1.896, 1.896], "birefringence": 0.009, "reflectance_below_the_gap": 0.095, "electronic_polarisability_Å3_per_formula_unit": 33.8, "static_permittivity_tensor": null, "electronic_permittivity_tensor": [[3.59, 0, 0], [0, 3.59, 0], [0, 0, 3.56]], "born_charges_e": [{"site": "La", "mean": 4.07, "tensor": [[4.73, 0, 0], [0, 3.84, 0.33], [0, 0.18, 3.64]]}, {"site": "Zn", "mean": 2.19, "tensor": [[2.17, 0, 0], [0, 1.95, -0.07], [0, 0.01, 2.45]]}, {"site": "Sb", "mean": 4.37, "tensor": [[4.53, 0, 0], [0, 4.53, 0], [0, 0, 4.07]]}, {"site": "Si", "mean": 3.01, "tensor": [[2.8, -0.21, 0], [0.21, 2.8, 0], [0, 0, 3.43]]}, {"site": "O1", "mean": -2.04, "tensor": [[-1.77, 0.11, 0], [-0.11, -1.77, 0], [0, 0, -2.58]]}, {"site": "O2", "mean": -2.11, "tensor": [[-1.95, 0.43, -0.47], [0.4, -2.32, -0.09], [-0.42, -0.08, -2.05]]}, {"site": "O3", "mean": -2.08, "tensor": [[-2.33, 0.12, 0.17], [-0.04, -1.95, 0.39], [0.14, 0.31, -1.96]]}], "infrared_active_frequencies_cm-1": [-47, 79, 92, 93, 115, 119, 129, 153, 158, 185, 191, 201, 220, 227, 273, 285, 297, 302, 320, 406, 421, 454, 491, 502, 509, 547, 573, 597, 598, 681, 839, 882, 917, 934], "permittivity_that_each_adds": null, "other_optical_frequencies_cm-1": [115, 159, 190, 251, 281, 554, 606, 689, 841, 937], "highest_polar_longitudinal_frequency_cm-1": 984}, "structure": {"cell": {"a": 8.27, "c": 5.162}, "sites": [["La", "3e", 0.4244, 0, 0], ["Zn", "3f", 0.7575, 0, 0.5], ["Sb", "1a", 0, 0, 0], ["Si", "2d", "1/3", "2/3", 0.5578], ["O", "2d", "1/3", "2/3", 0.243], ["O", "6g", 0.0876, 0.2271, 0.2176], ["O", "6g", 0.1618, 0.682, 0.691]], "relaxed_in": "r²SCAN", "starting_structure": "a calculated one from the Open Quantum Materials Database"}, "ground_state": {"method": "r²SCAN", "program": "dft", "energy_above_hull_meV_per_atom": 2, "magnetic_order": "none"}, "notes_on_the_results": {"notes": ["The static permittivity is too unsure to count as a result. A vibration at Γ is imaginary, at 47i cm⁻¹, so in r²SCAN the crystal would distort, unless zero-point motion or heat holds it. The ions' response holds only at a minimum. Moving the atoms along the vibration at 47i cm⁻¹ would lower the space group to P3. From the electrons and the real vibrations alone, the static permittivity would be 16.6 in the plane of a and b and 8.47 along c, with a mean of 13.9. That leaves out a polar vibration that came out imaginary or at zero, so a real crystal's value may be far higher for a field along that vibration's dipole.", "The lowest optical vibration's kinetic energy is 76% O and 21% La, and the highest one's 58% O and 42% Si.", "By site, the lowest vibration's kinetic energy is 67% O3 and 21% La."]}, "run_times": {"this_property": ["r²SCAN DFPT Γ-point phonons, permittivity and Born charges with their ground state (23 atoms, 36 k-points, further k-points of its own for the field's response): 66 s on 16 vCPUs (AMD EPYC)."]}}